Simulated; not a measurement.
{"formula": "LaYSe3", "space_group": "Pmmn", "property": "lattice thermal conductivity", "of": {"temperature_K": 300}, "method": {"name": "harmonic phonons by finite displacements in r²SCAN+rVV10", "program": "Our DFT code for the forces and phonopy 4.13 for the interpolation, with our own scripts for the force constants and sums", "known_error": "In our tests of r²SCAN, 11 of 136 crystals with a measured structure had an imaginary mode, and in 7 crystals whose lowest mode was at 20i to 73i cm⁻¹, VASP's lay within 9 cm⁻¹ of it."}, "caution": "Some of these results are doubtful; see the notes after them.", "structure": {"origin_choice": 2, "cell": {"a": 4.176, "b": 7.03, "c": 9.131}, "sites": [["La", "2a", 0.25, 0.25, 0.1503], ["Y", "2b", 0.25, 0.75, 0.3992], ["Se", "2b", 0.25, 0.75, 0.0737], ["Se", "4e", 0.25, 0.5179, 0.6638]], "relaxed_in": "r²SCAN+rVV10", "starting_structure": "a calculated one from the Alexandria database"}, "values": {"conductivity_W_per_m_K": null}, "ground_state": {"method": "r²SCAN+rVV10", "program": "our DFT code", "energy_above_hull_meV_per_atom": 51, "magnetic_order": "none"}, "notes_on_the_results": {"notes": ["No conductivity was calculated, since the Boltzmann equation needs every phonon to be real.", "There are imaginary modes at 4 of the 8 wavevectors that were calculated. The lowest calculated mode is 35i cm⁻¹ at Γ. It has 79% of its kinetic energy on Se and 20% on La, and moves the atoms mostly along b. Se moves furthest. So the crystal would distort at 0 K, unless zero-point motion prevents it. Heat can make such a structure stable, which harmonic phonons can't show.", "The remaining notes are on the crystal's structure and ground state.", "Another structure of this formula, one from Alexandria in space group Pnma, lies 49 meV per atom below the crystal.", "At its size, the gap in r²SCAN+rVV10 is typically 20 to 40% too narrow, by our tests, and can be under half the real one."]}, "run_times": {"this_property": ["Our DFT code, r²SCAN+rVV10 single point, 44 runs: from 17 s (10 atoms, 256 k-points) to 2.7 min (20 atoms, 128 k-points) on 16 vCPUs, summing to 57 min.", "Our DFT code, r²SCAN DFPT permittivity and Born charges with their ground state (10 atoms, 96 k-points, 385-point k-mesh for the density and further k-points of its own for the field's response): 2.7 min on 16 vCPUs (Intel Xeon).", "phonopy, phonon spectrum and thermal properties from given force constants (10 atoms): 2 s on 4 vCPUs (AMD EPYC).", "phonopy, phonon density of states from given force constants (10 atoms): 1 s on 4 vCPUs (AMD EPYC).", "Together these used 16 vCPU-hours."]}}